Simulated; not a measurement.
{"formula": "GdRu2SiP", "space_group": "I4mm", "property": "Bader charges", "method": {"name": "r²SCAN, with Bader's analysis of the density", "program": "our DFT code", "known_error": "In our tests on over 100 crystals, our DFT code's and VASP's mean charges of an element differed by 0.01 e in the median, and by about 0.3 e at most, in perchlorates, where our DFT code's match a calculation with all the electrons."}, "notes": ["A Bader charge is not an oxidation state: in a salt it's usually smaller, and in an alloy it also counts how the atoms share the space.", "Our own script averages the atoms' charges, and gives any maximum of the density on a bond between two like atoms of a non-metal or metalloid to those atoms.", "Electrons between the atoms, as in an electride, count as an atom's unless the density has a maximum there.", "The remaining notes are on the crystal's structure and ground state.", "r²SCAN can choose the wrong magnetic order in a metal."], "values": {"mean_charges_e": {"Gd": 1.64, "Ru": -0.68, "Si": 0.44, "P": -0.72}, "mean_basin_volumes_Å3": {"Gd": 16.3, "Ru": 17.6, "Si": 13.0, "P": 16.4}}, "structure": {"cell": {"a": 4.104, "c": 9.613}, "sites": [["Gd", "2a", 0, 0, 0], ["Ru", "4b", 0, 0.5, 0.2457], ["Si", "2a", 0, 0, 0.3695], ["P", "2a", 0, 0, 0.6296]], "relaxed_in": "r²SCAN", "starting_structure": "a calculated one from the Open Quantum Materials Database"}, "ground_state": {"method": "r²SCAN", "program": "our DFT code", "energy_above_hull_meV_per_atom": 0, "magnetic_order": "antiferromagnetic"}, "run_times": {"this_property": ["Our DFT code, r²SCAN single point with Bader charges (10 atoms, 576 k-points, spin-polarised): 55 s on 16 vCPUs (AMD EPYC)."]}}